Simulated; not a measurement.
{"formula": "La3TiAl8", "space_group": "R3m", "property": "electric field gradients and quadrupole couplings", "method": {"name": "r²SCAN", "program": "dft", "known_error": "In our tests on 74 crystals, none a known magnet or with a U, 83 quadrupole couplings lay typically 10% from the measured ones, but small ones can be far off, and in four salts with nearly degenerate d orbitals Fe's Mössbauer splittings were mostly 1.6 to 3 times too large."}, "notes": ["The gradients are for atoms at rest. Vzz is the tensor's principal value of largest size. A coupling is the size of eQVzz/h, for the isotope's tabulated quadrupole moment Q (Stone, IAEA, INDC(NDS)-0833, 2021). A site's number counts its element's sites in the structure's order.", "At La1, La2, La3 and Ti, a coarser mesh of k-points may change the gradient by up to a quarter, or by 0.04 × 10²¹ V/m² where it is small.", "The gradients are those of the magnetic state, whose order, uneven filling of the orbitals or slight distortion can give a site a gradient or an asymmetry that the structure's symmetry forbids. Where it makes a site's atoms differ, the largest is given. An NQR line leaves out the hyperfine field of that order, which would split it.", "The remaining notes are on the crystal's structure and ground state.", "r²SCAN can give a metal moments that are too large, or that the real one lacks, and can choose the wrong order."], "caution": "Some of these results are doubtful; see the notes after them.", "structure": {"cell": {"a": 5.611, "c": 27.785}, "sites": [["La", "3a", 0, 0, 0], ["La", "3a", 0, 0, 0.1263], ["La", "3a", 0, 0, 0.5034], ["Ti", "3a", 0, 0, 0.6243], ["Al", "3a", 0, 0, 0.3135], ["Al", "3a", 0, 0, 0.8145], ["Al", "9b", 0.1661, 0.8339, 0.8999], ["Al", "9b", 0.1676, 0.8324, 0.3946]], "relaxed_in": "r²SCAN", "starting_structure": "a guess, made by putting other elements into a known structure and scaling its cell"}, "values": {"sites": {"La1": {"Vzz_1e21_V_per_m2": 4.54, "asymmetry": 0.0, "isotope": "139La", "quadrupole_coupling_size_MHz": 22.6, "highest_NQR_line_MHz": 4.84}, "La2": {"Vzz_1e21_V_per_m2": -3.14, "asymmetry": 0.0, "isotope": "139La", "quadrupole_coupling_size_MHz": 15.6, "highest_NQR_line_MHz": 3.35}, "La3": {"Vzz_1e21_V_per_m2": -6.62, "asymmetry": 0.0, "isotope": "139La", "quadrupole_coupling_size_MHz": 33.0, "highest_NQR_line_MHz": 7.06}, "Ti": {"Vzz_1e21_V_per_m2": 0.02}, "Al1": {"Vzz_1e21_V_per_m2": 0.22, "asymmetry": 0.0, "Vzz_axis": "along c", "isotope": "27Al", "quadrupole_coupling_size_MHz": 0.772, "highest_NQR_line_MHz": 0.232}, "Al2": {"Vzz_1e21_V_per_m2": 1.99, "asymmetry": 0.0, "Vzz_axis": "along c", "isotope": "27Al", "quadrupole_coupling_size_MHz": 7.04, "highest_NQR_line_MHz": 2.11}, "Al3": {"Vzz_1e21_V_per_m2": 0.84, "asymmetry": 0.9, "Vzz_axis": "at 31° to its shortest bond (to Al)", "isotope": "27Al", "quadrupole_coupling_size_MHz": 2.96, "highest_NQR_line_MHz": 0.796}, "Al4": {"Vzz_1e21_V_per_m2": -1.3, "asymmetry": 0.71, "Vzz_axis": "at right angles to c", "isotope": "27Al", "quadrupole_coupling_size_MHz": 4.63, "highest_NQR_line_MHz": 1.28}}}, "ground_state": {"method": "r²SCAN", "program": "dft", "energy_above_hull_meV_per_atom": 102, "magnetic_order": "ferromagnetic"}, "notes_on_the_results": {"notes": ["By Löwdin's projections, Al2's p orbital along the axis of Vzz holds 0.62 electrons, and the two across it 0.77 each on average; Al3's p orbital along the axis of Vzz holds 0.66 electrons, and the two across it 0.79 each on average; Al4's p orbital along the axis of Vzz holds 0.79 electrons, and the two across it 0.71 each on average. These counts move charge from anions to cations, so they compare only between sites with like neighbours, and to about 0.03 electron. In our tests an imbalance of under 0.2 electron followed the gradient poorly.", "At Ti the asymmetry comes out as 0.00, and 49Ti's coupling and highest NQR line as 0.138 and 0.03 MHz. Only Vzz is given as a value, and it shows only that the gradient is near zero, since in a metal so small a one may be mostly the k-mesh's noise.", "Where the asymmetry is near 1, Vzz's sign and axis say little."]}, "run_times": {"this_property": ["r²SCAN single point with electric field gradients, 2 runs (12 atoms, spin-polarised): 25 s (392 k-points) and 53 s (864 k-points) on 16 vCPUs (AMD EPYC).", "r²SCAN single point (12 atoms, 400 k-points, spin-polarised): 39 s on 16 vCPUs (AMD EPYC).", "Together these used 31 vCPU-minutes."]}}